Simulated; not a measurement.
{"formula": "YAsO4", "space_group": "I4_1/amd", "property": "the band gap as a Kohn–Sham gap plus an explicit derivative discontinuity", "method": {"name": "the GLLB-SC potential, starting from the crystal as relaxed in r²SCAN", "program": "GPAW 26.7.0", "run_in": "GLLB-SC", "in_general": "Kuisma and colleagues' potential (2010) models exact exchange, and jumps when an electron is added. It runs self-consistently on the ground state's structure, in any antiferromagnetic order, without spin–orbit coupling. Against measured gaps (Tran and Blaha's list, 2017), at measured cells, ours err by 0.35 eV without bias for 29 common s–p semiconductors. They average 0.8 eV too high for 19 wide-gap insulators, and 0.9 too low for four copper(I) compounds. GPAW gives the levels and the discontinuity, and our own scripts find the band edges. Any check in JDFTx uses pseudopotentials from an atomic solver of our own, since it can't read GPAW's files."}, "values": {"band_gap_in_GLLB-SC_in_eV": 7.29, "excess_of_the_least_direct_gap_over_the_band_gap_in_GLLB-SC_in_eV": 0}, "structure": {"origin_choice": 2, "cell": {"a": 7.067, "c": 6.297}, "sites": [["Y", "4a", 0, 0.75, 0.125], ["As", "4b", 0, 0.25, 0.375], ["O", "16h", 0, 0.0686, 0.2008]], "relaxed_in": "r²SCAN", "starting_structure": "a calculated one from the Materials Project"}, "notes_on_the_results": {"notes": ["Band gap in GLLB-SC, by GPAW, on the structure that r²SCAN gave: 7.29 eV, direct, at Γ.", "The Kohn–Sham levels lie 5.35 eV apart, and the derivative discontinuity raises the empty ones by 1.94 eV.", "Band gap in r²SCAN itself, by our DFT code in the ground state: 4.87 eV, direct, at Γ."]}, "run_times": {"this_calculation": ["GPAW, GLLB-SC ground state and band-edge search (12 atoms, 4×4×4 k-mesh): 2.9 min on 16 vCPUs (AMD EPYC)."]}}